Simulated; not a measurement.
{"formula": "BaMgTe2O7", "space_group": "Ama2", "property": "electronic permittivity and Born charges", "method": {"name": "HSE06 perturbation theory, with the ions held, on the structure from r²SCAN", "program": "dft", "known_error": "In our tests of HSE06 on 19 crystals without moments, the electronic permittivity was typically 2% from the measured one, and at worst 35% too low."}, "notes": ["The indices and the reflectance, at normal incidence, hold well below the gap and above the vibrations, and the polarisability is by Clausius and Mossotti's relation. A single permittivity is a mean over directions, and the single index and the reflectance follow from the mean electronic permittivity. The principal indices are listed lowest first, and the birefringence is their spread.", "Tensors have x along a and y in the plane of a and b, and a Born tensor is that of the atom at its site's listed position, with a row for each direction of the field. An element's sites are numbered in the structure's order.", "The structure's stability wasn't tested in HSE06.", "The values leave out spin–orbit coupling.", "The remaining notes are on the crystal's structure and ground state.", "The gap in r²SCAN is typically 20 to 30% too narrow, by our tests."], "values": {"electronic_permittivity": 3.6, "refractive_index": 1.9, "principal_refractive_indices": [1.807, 1.897, 1.986], "birefringence": 0.179, "reflectance_below_the_gap": 0.096, "electronic_polarisability_Å3_per_formula_unit": 17.3, "electronic_permittivity_tensor": [[3.6, 0, 0], [0, 3.27, 0], [0, 0, 3.94]], "born_charges_e": [{"site": "Ba", "mean": 2.81, "tensor": [[2.61, 0, 0], [0, 3.08, -0.15], [0, -0.14, 2.75]]}, {"site": "Mg", "mean": 2.18, "tensor": [[2.66, 0, 0], [0, 1.71, -0.04], [0, -0.03, 2.17]]}, {"site": "Te1", "mean": 5.26, "tensor": [[5.54, 0, 0], [0, 4.46, -0.73], [0, 1.27, 5.78]]}, {"site": "Te2", "mean": 3.6, "tensor": [[2.91, 0, 0], [0, 2.33, -0.29], [0, -1.37, 5.55]]}, {"site": "O1", "mean": -2.21, "tensor": [[-2.75, 1.2, 0], [0.96, -1.91, 0], [0, 0, -1.97]]}, {"site": "O2", "mean": -2.19, "tensor": [[-1.36, 0, 0], [0, -1.49, 0.04], [0, 0.46, -3.73]]}, {"site": "O3", "mean": -2.13, "tensor": [[-1.34, 0, 0], [0, -1.54, 0.19], [0, -0.29, -3.51]]}, {"site": "O4", "mean": -1.77, "tensor": [[-2.14, -0.65, 0.28], [-0.22, -1.51, 0.06], [0.21, 0.08, -1.66]]}, {"site": "O5", "mean": -1.88, "tensor": [[-2.0, -0.21, -0.07], [-0.29, -1.8, 0.17], [0.13, 0.02, -1.85]]}]}, "structure": {"cell": {"a": 5.579, "b": 15.279, "c": 7.324}, "sites": [["Ba", "4b", 0.25, 0.2088, 0], ["Mg", "4b", 0.25, 0.1175, 0.4856], ["Te", "4b", 0.25, 0.4221, 0.7383], ["Te", "4b", 0.25, 0.4263, 0.2553], ["O", "4a", 0, 0, 0.125], ["O", "4b", 0.25, 0.364, 0.4975], ["O", "4b", 0.25, 0.4857, 0.9641], ["O", "8c", 0.0057, 0.1439, 0.6879], ["O", "8c", 0.0061, 0.3444, 0.8089]], "relaxed_in": "r²SCAN", "starting_structure": "a measured one from the Crystallography Open Database"}, "ground_state": {"method": "r²SCAN", "program": "dft", "energy_above_hull_meV_per_atom": 0, "magnetic_order": "none"}, "run_times": {"this_property": ["HSE06 single point (22 atoms, 16 k-points): 37 s on 16 vCPUs (AMD EPYC).", "HSE06 DFPT permittivity and Born charges with their ground state (22 atoms, 16 k-points): 13 min on 16 vCPUs (AMD EPYC).", "Together these used 3.5 vCPU-hours."]}}